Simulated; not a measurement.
{"property": "charge levels of a point defect", "host": "zinc-blende InP", "formula": "InP", "space_group": "F-43m", "defect": "As on a site of In", "symbol": "As_In", "method": "The defects' values and the gaps are calculated by DFT, and not measured. The main ones are the hybrid HSE06's, with r²SCAN's beside them where those were obtained. The program is the DFT code, a plane-wave PAW code, at 420 eV, with one mean-value k-point in each supercell. In every functional the cell is held at r²SCAN's lattice, and the host's sites and the distances between them are r²SCAN's. At each charge r²SCAN relaxed many starts in the small cell (sites, bonds made or broken, spins and random moves), and the best of those in the main cell. HSE06 then relaxed the best few at the charges that might be stable, with further starts where a carrier might settle on one atom. In the main cell the lowest states' energies add r²SCAN's change from that k-point to a 2×2×2 mesh. Charged cells have Kumagai and Oba's correction (Phys. Rev. B 89, 195205), by our own code, with the static permittivity. Band edges are the perfect crystal's in the same functional, a hybrid's from a coarse mesh plus r²SCAN's change to a fine one, and they aren't shifted to the measured gap. As a check of the size, r²SCAN's lowest structures were relaxed again in the large cell. There is no spin–orbit coupling, dispersion term or vibrational energy. Each run's spin is collinear and fixed. Open shells with no net spin were tried only on dangling bonds in a covalent crystal, or where some moments had turned over by themselves. Holes on separate anions were mostly tried only with parallel spins, so their net spin is undecided.", "known_error": "Against 60 measured levels of pairs, most of them in Si and none a deep one in an oxide, this method's HSE06 missed by 0.09 eV on average and by at most 0.42, so close levels or spins may be in the wrong order, and 14 of the 60 came out metastable or at or beyond a band's edge. Against 18 measured binding energies HSE06 missed by 0.21 eV on average and by at most 0.74, nearly always binding too strongly. Other functionals' values weren't checked against measurements. Levels in wide-gap oxides and nitrides are probably less sure, since they move with the share of exact exchange. The large cell moved about 95% of r²SCAN's levels and bindings by 0.09 eV or less, though it tends to move a layered host's further. Searching 61 defects again, with three times the random moves, found a lower state in HSE06 for 5 of them, by 0.2 to 0.5 eV, and at 7 of 183 stable charges.", "definitions": "Each charge has the lowest sites, shape and spin that were found for it, so a level may join states on unlike sites. Levels are thermodynamic. Stable charges, structures and unlabelled values are HSE06's. A level at or just beyond an edge is of a localised state, and may lie inside the real gap, above all where HSE06's is too narrow. Another functional's values are for the same charges, from its own valence band, and may lie outside its own gap. They're left out where no such state was obtained in it, or its lowest isn't counted. A state isn't counted if a carrier has over 30% of its weight spread on the far half of the atoms, so shallow, hydrogen-like levels are missing, and such a donor or acceptor shows as charged across the gap. Nor is one in which the host breaks down at an extreme charge, by joining its anions with more holes than the parts bring or by further atoms leaving their sites, though most that have a milder charge's shape do count, as do most pairs with v_O at +2. Such states weren't searched in full. A state's energy is its cell's less the perfect cell's, with its electrons exchanged at the valence band's top and no reservoir for its atoms. Its nearest atoms are in Å from its middle. An atom's moment is the spin in its share of the cell, which can be a neighbour's dangling bond's. A small v is a vacancy.", "notes_with_values_in_HSE06_unless_they_name_another_method": [], "band_gap_eV": {"HSE06": 1.35, "r2SCAN": 1.03}, "stable_charges_in_HSE06": [2, 1, 0], "charge_transition_levels": [{"transition": "(+2/+1)", "above_valence_band_eV": {"HSE06": 0.63, "r2SCAN": 0.32, "r2SCAN_in_the_large_cell": 0.32}, "below_conduction_band_in_HSE06_eV": 0.73}, {"transition": "(+1/0)", "above_valence_band_eV": {"HSE06": 0.91, "r2SCAN": 0.64, "r2SCAN_in_the_large_cell": 0.64}, "below_conduction_band_in_HSE06_eV": 0.44}], "states": [{"method": "HSE06, with r²SCAN's change to the finer mesh in its energy", "charge": 2, "stable_for_fermi_levels_eV": [0.0, 0.63], "net_spin_μB": 0, "structure": "One As lies on a 4-fold site of In, with 4 P at 2.37 to 2.38 Å.", "energy_eV": {"HSE06": 745.354}, "of_which_Kumagai_Oba_correction_eV": 0.333, "nearest_atoms": ["As 0.00 0.00 0.00", "P -1.37 -1.37 1.37", "P 1.37 -1.37 -1.37", "P 1.37 1.37 1.37", "P -1.37 1.37 -1.37"]}, {"method": "HSE06, with r²SCAN's change to the finer mesh in its energy", "charge": 1, "stable_for_fermi_levels_eV": [0.63, 0.91], "net_spin_μB": 1, "structure": "One As lies on a 4-fold site of In, with 4 P at 2.46 to 2.48 Å. Its largest moments, in μB, are 0.19 on P, 0.18 on P, 0.18 on P and 0.15 on P.", "energy_eV": {"HSE06": 745.98}, "of_which_Kumagai_Oba_correction_eV": 0.081, "nearest_atoms": ["As 0.00 0.00 0.00", "P -1.42 1.42 -1.42", "P 1.42 -1.42 -1.44", "P 1.43 1.44 1.42", "P -1.44 -1.43 1.42"]}, {"method": "HSE06, with r²SCAN's change to the finer mesh in its energy", "charge": 0, "stable_for_fermi_levels_eV": [0.91, 1.35], "net_spin_μB": 0, "structure": "One As lies on a 4-fold site of In, with 4 P at 2.52 to 2.56 Å.", "energy_eV": {"HSE06": 746.889}, "of_which_Kumagai_Oba_correction_eV": 0, "nearest_atoms": ["As 0.00 0.00 0.00", "P -1.46 1.45 -1.45", "P -1.50 -1.46 1.46", "P 1.46 1.50 1.46", "P 1.46 -1.46 -1.50"], "next_state_found": {"method": "HSE06", "higher_by_eV": {"HSE06": 0.4}, "net_spin_μB": 0, "structure": "One As lies between the sites, with 3 P at 2.38 Å. A 4-fold site of In is empty, 1.36 Å from the As."}}, {"method": "HSE06, with r²SCAN's change to the finer mesh in its energy", "charge": -1, "stable_for_fermi_levels_eV": null, "net_spin_μB": 1, "structure": "One As lies 0.51 Å from a 4-fold site of In, with 4 P at 2.52 to 2.89 Å. Its largest moments, in μB, are 0.50 on As and 0.16 on P.", "energy_eV": {"HSE06": 748.872}, "of_which_Kumagai_Oba_correction_eV": 0.095}], "search": {"charges_tried": [-2, -1, 0, 1, 2, 3, 4], "r2SCAN_relaxations_in_the_small_cell": 286, "r2SCAN_relaxations_in_the_main_cell": 19, "HSE06_relaxations": 6}, "host_crystal": {"lattice": "relaxed in r²SCAN", "primitive_cell_Å": ["2.9536 -2.9536 0.0000", "-2.9536 0.0000 -2.9536", "2.9536 2.9536 0.0000"], "atoms_Å": ["In 0.0000 0.0000 0.0000", "P 1.4768 -1.4768 -1.4768"], "static_permittivity_in_r2SCAN_xx_yy_zz": [12.7, 12.7, 12.7], "supercells": {"small": {"atoms": 64, "nearest_image_Å": 11.8}, "main": {"atoms": 216, "nearest_image_Å": 17.7, "matrix": [[-3, -6, -3], [-3, 0, 3], [-3, 0, -3]], "k_point": [0.23, -0.23, -0.25]}, "large": {"atoms": 512, "nearest_image_Å": 23.6}}}, "run_times": ["search of many r²SCAN relaxations, four at a time, in the small cell, 7 runs (64 atoms): 331 to 1,711 s each on 16 vCPUs (AMD EPYC).", "r²SCAN relaxation, in the main cell, 20 runs: 4 to 12 s each on one H100.", "HSE06 band edges, in the primitive cell (2 atoms): 10 s on 32 vCPUs (AMD EPYC).", "r²SCAN band edges, in the primitive cell, 2 runs (2 atoms): 5 to 24 s each on 32 vCPUs (AMD EPYC).", "HSE06 relaxation, in the main cell, 7 runs: 12 to 32 s each on one H100.", "r²SCAN single point, in the main cell on 2×2×2 k-points, 12 runs: 9 to 17 s each on one H100.", "r²SCAN single point, in the main cell, 5 runs: 4 to 7 s each on one H100.", "r²SCAN relaxation, in the large cell, 5 runs: 12 to 39 s each on one H100."]}